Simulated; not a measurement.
{"property": "core-level binding energies and their shifts (XPS)", "surface": "hydroxylated bixbyite In₂O₃(111), with 3.4 bridging OH per nm²", "species": "What this step leaves on the surface.", "step": "First ligand exchange, on hydroxylated bixbyite In₂O₃(111), with 3.4 bridging OH per nm²: GaEt₃ binds at O–H and loses Et as C₂H₆", "equation": "O–H* + GaEt₃ → O–GaEt₂* + C₂H₆", "notation": "A star marks what is bound to the surface. Et is ethyl.", "molecules": ["GaEt₃, triethylgallium (TEGa)", "C₂H₆, ethane"], "structure_from": "r²SCAN+rVV10 in our DFT code relaxed it, after a search with a learned potential. In that functional the step's energy is -2.28 eV, where a negative one is downhill. That doesn't show that the step occurs, and the product may have lower forms.", "series": ["Core levels after a step on several surfaces: GaEt₃ binds at X–H and loses Et as C₂H₆, changing the surface", "Core levels after a step on hydroxylated bixbyite In₂O₃(111), with 3.4 bridging OH per nm²: MEt₃ binds at O–H and loses Et as C₂H₆, changing the central atom M", "Core levels after a step on hydroxylated bixbyite In₂O₃(111), with 3.4 bridging OH per nm²: GaL₃ binds at O–H and loses L as HL, changing the ligand L", "Core levels after a step on hydroxylated bixbyite In₂O₃(111), with 3.4 bridging OH per nm²: GaEt₃ loses one Et after another, the first as it arrives from the gas, changing the number of ligands already lost"], "slab": "The slab was cut from the bulk crystal, with 3 trilayers, of which the lowest is held. Water was split on it, at places that were sought with the learned potential PET-MAD and ranked in r²SCAN+rVV10. Its back has the same ending, which is held too. Here its cell has 78 O, 48 In, 21 H, Ga and 4 C in all, on 1.78 nm², which makes 0.56 of the added species per nm².", "definition": "A binding energy is the energy that takes one electron out of that atom's core shell, with the other electrons relaxed and the nuclei held, as in the main line of an X-ray photoelectron spectrum (XPS). It counts from the clean face's vacuum level, with the substrate's own lines held where they are on the clean face, as spectra are aligned in practice. A measured spectrum counts from the sample's Fermi level, and so lies several eV lower, so it's the distances between the lines here, the substrate's included, that compare with one. A shift is this line less the other, so that a positive one is a higher binding energy. Its initial-state part is the change in the depth of the shell's Kohn–Sham level without a hole, and its final-state part is the rest, which is negative where the hole is better screened. Satellites, multiplets and vibrations are left out.", "method": "Plane-wave PAW DFT in VASP 6.6.1, in r²SCAN, HSE06 and PBEsol, all on that one structure, with a cutoff of 450 eV, real-space projectors, Gaussian smearing of 0.05 eV, the Γ point, and the Coulomb kernel cut off across the vacuum. The PAW files are O, In_d, H, Ga_d and C. Each energy is the difference of two self-consistent total energies, with and without the hole (ΔSCF). The hole is spherical and has no spin, and the rest of the core is frozen. The runs have no spin. The electron leaves the slab. Our own classical correction turns the thin slab, with a hole in every cell, into a thick solid with one hole. It treats the hole as a charge in a layered dielectric (after Komsa and Pasquarello, Phys. Rev. Lett. 110, 095505, 2013), whose permittivity is the slab's own answer to a field in r²SCAN. With a hole the bands' fillings are held, with few or no empty bands, so VASP's warnings of too few bands and of their order are expected. The energy is minimised until a step gains under 3 meV, or for at most 16 steps (twice, if those still gain over 30), in PBEsol from the ground state's orbitals, and then in each other functional from the last one's. That aims at the state which grows out of the ground state, though where the hole pulls an empty level down, electrons can drift into it. Charges are Bader's, from critic2, and count the hole's own. They're only a rough guide to a shift, since a hole makes its atom's basin swell, and the border between two atoms of one element moves easily. So a species' gain of Bader electrons overstates what the hole draws from the slab, most of all where its atom is bonded to the surface. A bond here is a distance within about 0.4 Å of the sum of two covalent radii.", "scale": "The calculation gives only differences, so each functional is made to match one measured line of each element, which no shift depends on: Ga 2p3/2 at 1116.4 eV from the Fermi level in gallium (as given by the X-Ray Data Booklet), with HSE06 made to match r²SCAN on GaMe3 gas instead; C 1s at 290.84 eV in CH4 gas (as given by Wang and Chong, 2025); O 1s at 539.9 eV in H2O gas (as given by Ozaki et al., 2016); In 3d5/2 at 443.9 eV from the Fermi level in indium (as given by the X-Ray Data Booklet), with HSE06 made to match r²SCAN on InMe3 gas instead. ", "known_errors": "Our lab check was on OH, water and small molecules on oxides, half of them on TiO₂. r²SCAN missed 14 measured shifts between two lines of one element in one sample by 0.30 eV on average, or 11% of their mean size (HSE06 by 0.31 eV and PBEsol by 0.29 eV), and by 1.1 at most, and had the right sign in 14 of the 14 of 0.2 eV or more. It missed 4 distances between lines of unlike elements by 0.34 eV on average, or 0.16% (HSE06 by 0.26 eV and PBEsol by 0.53 eV), and by 0.5 at most. That met our own marks. It had no case like this one, with such a species on this sort of substrate, so these values' errors may be larger. The scale of Ga and In is set in a metallic crystal, and carries over to other materials less well. On such scales r²SCAN's binding energies of gases were off from measurements by -0.1 to +0.1 eV for Sn, -1.2 to -0.3 eV for Ti, -1.1 to -0.3 eV for Cr, +0.3 to +0.4 eV for Fe and +0.2 to +0.9 eV for Co (at most 0.3%), and no other element was tested. A distance between such a line and another element's has that error too, and shifts between like compounds should be surer. On the molecules by which we chose the PAW files, r²SCAN's shifts differed on average from those of all-electron PySCF, whose whole core relaxes, by 0.04 eV for Ga (2%; 4 molecules; 0.29 eV in the final-state part alone), 0.05 eV for C (1%; 10 molecules; 0.03 eV in the final-state part alone), 0.03 eV for O (2%; 8 molecules; 0.05 eV in the final-state part alone) and 0.04 eV for In (2%; 3 molecules; 0.08 eV in the final-state part alone). In tests on a few insulators and semiconductors, a line moved by 0.03 eV on average and 0.16 at most with the holes twice as far apart, at the same coverage (21 holes, in PBEsol); by 0.03 eV on average and 0.10 at most with a thicker slab (9 holes, in PBEsol); by 0.01 eV on average and 0.08 at most with a finer k-mesh (15 holes, in PBEsol); by 0.03 eV on average and 0.13 at most with a cutoff of 600 eV and exact projectors (9 holes, in r²SCAN). Between our thin slabs of one compound, the distance of the substrate's own lines from each other varies by up to about 0.4 eV (0.7 in SrTiO₃). No shift of a surface species from a free molecule was checked against measurements, and such a one also has the error of the face's vacuum level. The lines are for this coverage, and include the field of the species in the other cells. In three PBEsol tests outside metals, a quarter of the coverage moved a line by 0.14 to 0.37 eV, or 14 to 27% of the species' change to the vacuum level. A line also depends on its structure: bonds 0.02 Å shorter moved one molecule's Hf 4f by 0.22 eV.", "substrate": {"about": "Its own lines are of a hole on one atom near the clean slab's middle, which is only 4 Å under its outermost atoms, moved by their initial-state shifts to the mean of that element's atoms there.", "binding_energy_eV": {"In 3d5/2": {"r²SCAN": 448.24, "HSE06": 448.26, "PBEsol": 448.19}, "O 1s": {"r²SCAN": 533.87, "HSE06": 533.83, "PBEsol": 534.06}}, "standard_deviation_of_those_atoms'_levels_in_r²SCAN_eV": {"In": 0.26, "O": 0.22}, "electronic_permittivity_in_the_slab's_middle_in_r²SCAN": 4.4, "change_of_the_vacuum_level_from_the_clean_face's_in_r²SCAN_eV": 0.39}, "lines": [{"line": "Ga 2p3/2", "atom": "Ga1", "which_is": "Ga in C4H10Ga, bonded to 2 C, and to 2 O of the surface", "atoms_like_it_with_itself": 1, "bond_lengths_ang": {"C": [1.97, 1.98], "surface O": [1.93, 1.97]}, "height_over_the_clean_face's_outermost_heavy_atom_ang": 1.4, "binding_energy_eV": {"r²SCAN": 1120.91, "HSE06": 1120.94, "PBEsol": 1120.8}, "shifts": [{"from": "free GaEt3's Ga bonded to 3 C", "eV": {"r²SCAN": -1.85, "HSE06": -1.83, "PBEsol": -1.86}, "initial-state_part_in_r²SCAN_eV": -0.97, "final-state_part_in_r²SCAN_eV": -0.88}], "in_r²SCAN": {"bader_charge_without_and_with_the_hole_e": [1.46, 1.76], "species'_gain_of_bader_electrons_with_the_hole": 0.26, "correction_for_the_hole's_images_already_included_eV": 2.05}}, {"line": "C 1s", "atom": "C2", "which_is": "C in C4H10Ga, bonded to 2 H, C and Ga", "atoms_like_it_with_itself": 1, "bond_lengths_ang": {"H": [1.09, 1.1], "C": [1.53], "Ga": [1.97]}, "height_over_the_clean_face's_outermost_heavy_atom_ang": 2.0, "binding_energy_eV": {"r²SCAN": 287.75, "HSE06": 287.78, "PBEsol": 287.87}, "shifts": [{"from": "free GaEt3's C bonded to 2 H, C and Ga", "eV": {"r²SCAN": -1.73, "HSE06": -1.74, "PBEsol": -1.74}, "initial-state_part_in_r²SCAN_eV": -0.74, "final-state_part_in_r²SCAN_eV": -0.99}], "in_r²SCAN": {"bader_charge_without_and_with_the_hole_e": [-0.4, -1.17], "species'_gain_of_bader_electrons_with_the_hole": 0.15, "correction_for_the_hole's_images_already_included_eV": 2.11}}, {"line": "C 1s", "atom": "C3", "which_is": "C in C4H10Ga, bonded to 2 H, C and Ga", "atoms_like_it_with_itself": 1, "bond_lengths_ang": {"H": [1.09, 1.1], "C": [1.53], "Ga": [1.98]}, "height_over_the_clean_face's_outermost_heavy_atom_ang": 2.4, "binding_energy_eV": {"r²SCAN": 288.27, "HSE06": 288.31, "PBEsol": 288.38}, "shifts": [{"from": "free GaEt3's C bonded to 2 H, C and Ga", "eV": {"r²SCAN": -1.21, "HSE06": -1.21, "PBEsol": -1.23}, "initial-state_part_in_r²SCAN_eV": -0.29, "final-state_part_in_r²SCAN_eV": -0.92}], "in_r²SCAN": {"bader_charge_without_and_with_the_hole_e": [-0.34, -1.16], "species'_gain_of_bader_electrons_with_the_hole": 0.15, "correction_for_the_hole's_images_already_included_eV": 2.17}}, {"line": "C 1s", "atom": "C4", "which_is": "C in C4H10Ga, bonded to 3 H and C", "atoms_like_it_with_itself": 2, "bond_lengths_ang": {"H": [1.09, 1.09, 1.1], "C": [1.53]}, "height_over_the_clean_face's_outermost_heavy_atom_ang": 1.9, "binding_energy_eV": {"r²SCAN": 288.78, "HSE06": 288.8, "PBEsol": 288.76}, "shifts": [{"from": "free GaEt3's C bonded to 3 H and C", "eV": {"r²SCAN": -1.54, "HSE06": -1.53, "PBEsol": -1.58}, "initial-state_part_in_r²SCAN_eV": -0.45, "final-state_part_in_r²SCAN_eV": -1.09}], "in_r²SCAN": {"bader_charge_without_and_with_the_hole_e": [0.09, -1.06], "species'_gain_of_bader_electrons_with_the_hole": 0.1, "range_of_the_like_atoms'_initial-state_shifts_from_this_one_eV": [0.0, 0.29], "correction_for_the_hole's_images_already_included_eV": 2.13}}, {"line": "O 1s", "atom": "O5", "which_is": "surface O bonded to H and In, and to Ga of the species", "atoms_like_it_with_itself": 1, "bond_lengths_ang": {"H": [0.96], "In": [2.18], "species Ga": [1.97]}, "height_over_the_clean_face's_outermost_heavy_atom_ang": 0.8, "binding_energy_eV": {"r²SCAN": 535.79, "HSE06": 535.74, "PBEsol": 535.8}, "shifts": [{"from": "the substrate's own line", "eV": {"r²SCAN": 1.92, "HSE06": 1.92, "PBEsol": 1.74}, "initial-state_part_in_r²SCAN_eV": 0.59, "final-state_part_in_r²SCAN_eV": 1.33}], "in_r²SCAN": {"bader_charge_without_and_with_the_hole_e": [-1.27, null], "correction_for_the_hole's_images_already_included_eV": 1.97}}, {"line": "In 3d5/2", "atom": "In6", "which_is": "surface In bonded to 5 O", "atoms_like_it_with_itself": 1, "bond_lengths_ang": {"O": [2.09, 2.12, 2.14, 2.17, 2.28]}, "height_over_the_clean_face's_outermost_heavy_atom_ang": -1.5, "binding_energy_eV": {"r²SCAN": 448.74, "HSE06": 448.8, "PBEsol": 448.67}, "shifts": [{"from": "the substrate's own line", "eV": {"r²SCAN": 0.5, "HSE06": 0.55, "PBEsol": 0.48}, "initial-state_part_in_r²SCAN_eV": 0.46, "final-state_part_in_r²SCAN_eV": 0.04}], "in_r²SCAN": {"bader_charge_without_and_with_the_hole_e": [1.88, 2.28], "correction_for_the_hole's_images_already_included_eV": 1.72}}, {"line": "O 1s", "atom": "O7", "which_is": "surface O bonded to 3 In, and to Ga of the species", "atoms_like_it_with_itself": 1, "bond_lengths_ang": {"In": [2.16, 2.23, 2.32], "species Ga": [1.93]}, "height_over_the_clean_face's_outermost_heavy_atom_ang": -0.4, "binding_energy_eV": {"r²SCAN": 534.12, "HSE06": 534.08, "PBEsol": 534.3}, "shifts": [{"from": "the substrate's own line", "eV": {"r²SCAN": 0.25, "HSE06": 0.25, "PBEsol": 0.25}, "initial-state_part_in_r²SCAN_eV": 0.11, "final-state_part_in_r²SCAN_eV": 0.14}], "in_r²SCAN": {"bader_charge_without_and_with_the_hole_e": [-1.29, -0.82], "correction_for_the_hole's_images_already_included_eV": 1.86}}], "agreement_of_the_functionals": {"shifts_whose_sign_they_agree_on": 7, "shifts_whose_sign_they_disagree_on": 0, "their_mean_span": "0.05 eV, or 4% of the shifts' mean size"}, "clean_face's_top_atoms'_binding_energies_in_r²SCAN_eV": ["O bonded to H and 2 In, 0.0 Å deep: 535.39", "In bonded to 6 O, 1.2 Å deep: 448.66", "O bonded to H and 3 In, 0.3 Å deep: 536.43", "O bonded to 3 In, 0.8 Å deep: 533.67", "In bonded to 5 O, 1.3 Å deep: 448.44", "O bonded to 4 In, 2.2 Å deep: 533.57", "O bonded to 4 In, 1.9 Å deep: 534.00", "In bonded to 5 O, 1.7 Å deep: 448.78"], "structure": {"about": "In Å, with z along the outward normal. The atoms with lines are numbered, and the rest of the species and the slab's nearest atoms follow.", "cell_ang": [[14.324, 0.0, 0.0], [-7.162, 12.405, 0.0], [0.0, 0.0, 24.0]], "atoms": ["Ga1 0.00 0.00 0.00", "C2 -0.55 -1.82 0.54", "C3 1.04 1.34 1.03", "C4 -2.06 -2.03 0.51", "O5 -1.64 0.88 -0.66", "In6 -4.92 1.11 -2.91", "O7 0.67 0.00 -1.81", "C 0.41 2.74 1.08", "H -0.51 2.72 1.66", "H 1.06 3.48 1.56", "H 0.14 3.12 0.09", "H 2.04 1.38 0.58", "H 1.21 0.97 2.05", "H -2.57 -1.41 1.26", "H -2.50 -1.74 -0.45", "H -2.34 -3.07 0.69", "H -0.06 -2.55 -0.11", "H -0.17 -2.01 1.55", "H -1.74 1.76 -0.29", "O -6.74 0.24 -2.34", "O -2.99 1.77 -3.48", "H 2.14 2.99 -0.79", "O -5.19 1.09 -5.03", "In 2.26 0.99 -2.87", "O -5.04 3.17 -2.23", "In -1.07 1.23 -2.73", "In 0.50 -1.90 -2.97", "O -4.52 -1.11 -3.21", "O -1.08 -3.23 -2.41", "O -1.15 3.37 -2.19", "H 4.03 0.14 -0.76", "In -2.78 -2.28 -3.18", "O 2.37 -0.91 -3.85", "O -1.33 -0.69 -3.64", "O 2.30 3.00 -1.74", "O 0.64 2.01 -3.85", "O 2.04 -3.08 -2.08", "O 3.98 0.03 -1.72", "In -6.67 -1.69 -3.15", "In 0.61 4.12 -3.04", "In -3.28 2.22 -5.59", "In -3.11 3.99 -2.65"]}, "run_times": ["the ground state of a slab in VASP, in PBEsol and then r²SCAN and then HSE06, with its answer to a field (152 atoms): 4,333 s on 16 vCPUs (Intel Xeon).", "a core hole of a slab in VASP, in PBEsol and then r²SCAN and then HSE06, 7 runs (152 atoms): 2,613 to 3,868 s each on 16 vCPUs (AMD EPYC, Intel Xeon)."]}